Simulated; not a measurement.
{"material": "amorphous Si₆₁Al₁₅Mg₁₃B₁₁ oxynitride with 45% N", "nominal_atomic_percent": {"Al": 6.2, "B": 4.54, "Mg": 5.37, "N": 26.41, "O": 32.28, "Si": 25.2}, "how_its_cells_were_made": "The learned potential PET-MAD-S 1.6 cooled 6 melts of about 101 atoms (starting temperature 4000 to 4300 K) at 110 to 120 K/ps, with its pressure corrected to DFT's, to 45% of their starting temperature, and then to 300 K in a few ps. VASP, in r²SCAN+rVV10 without spin, then relaxed each glass's atoms and volume at 0 K. Springs kept the hot anions from pairing. So fast a quench leaves more disorder than a real glass has, and the composition may really crystallise or unmix.", "cell": "Number 6 of 6. One cell's values scatter about the glass's.", "atoms_in_the_cell": {"Al": 6, "B": 4, "Mg": 6, "N": 26, "O": 32, "Si": 25}, "structure": {"method": "A learned potential's quench, last relaxed in r²SCAN+rVV10 by our DFT code.", "cubic_cell_side_angstrom": 10.357, "positions_angstrom": {"Al": [[2.19, 1.71, 9.63], [9.3, 3.75, 3.12], [4.72, 4.34, 1.87], [8.99, 9.28, 0.47], [3.37, 7.68, 6.22], [7.43, 4.15, 7.59]], "B": [[6.61, 8.31, 1.53], [5.48, 6.65, 2.83], [0.36, 5.58, 2.63], [3.76, 7.16, 9.85]], "Mg": [[0.89, 0.05, 7.03], [2.46, 6.1, 4.29], [4.15, 0.34, 6.32], [2.54, 6.08, 1.3], [6.78, 7.3, 9.32], [9.4, 2.04, 9.64]], "N": [[7.05, 9.4, 0.75], [8.78, 8.42, 9.19], [2.6, 7.63, 0.1], [2.14, 6.42, 6.25], [9.76, 6.27, 10.24], [5.11, 3.11, 3.16], [6.53, 2.61, 7.67], [5.11, 6.87, 6.27], [2.48, 2.22, 3.62], [5.3, 0.31, 8.24], [5.61, 8.13, 2.58], [9.43, 8.22, 1.91], [6.87, 1.85, 0.01], [4.54, 2.14, 5.67], [10.03, 6.1, 7.77], [0.8, 1.69, 8.36], [2.9, 10.28, 9.57], [6.36, 4.48, 5.96], [9.15, 3.59, 8.1], [6.43, 5.91, 3.5], [9.09, 0.73, 1.04], [1.22, 6.73, 2.77], [0.68, 4.21, 2.7], [1.07, 10.0, 2.89], [7.22, 2.1, 4.86], [1.34, 1.9, 1.04]], "O": [[7.71, 7.79, 5.23], [3.8, 10.27, 3.39], [0.9, 3.95, 6.48], [5.94, 4.35, 0.64], [0.59, 9.7, 0.34], [6.62, 0.84, 2.59], [10.28, 8.16, 4.54], [0.97, 8.46, 8.58], [7.24, 7.04, 1.01], [3.49, 7.91, 4.39], [8.61, 10.23, 4.54], [9.74, 1.69, 6.17], [8.64, 3.96, 0.13], [9.26, 5.63, 2.44], [9.61, 2.07, 3.57], [3.38, 3.02, 9.46], [2.98, 4.08, 1.59], [8.0, 0.52, 8.42], [7.63, 3.19, 2.3], [7.53, 5.54, 8.67], [4.01, 5.76, 9.85], [3.79, 4.6, 4.89], [3.52, 9.05, 7.29], [4.34, 6.03, 2.32], [4.29, 4.59, 7.56], [1.88, 5.0, 8.62], [6.87, 8.58, 7.44], [4.78, 8.02, 9.34], [2.17, 0.17, 5.47], [5.5, 9.29, 5.16], [9.37, 9.28, 6.74], [8.66, 4.5, 4.62]], "Si": [[7.21, 3.42, 0.66], [8.88, 6.75, 1.31], [9.15, 5.08, 9.08], [6.5, 1.32, 8.72], [6.54, 2.28, 3.3], [4.61, 8.92, 3.74], [0.41, 8.3, 2.96], [4.21, 9.56, 8.74], [3.89, 2.94, 4.36], [1.17, 5.46, 7.17], [3.39, 4.51, 8.9], [4.76, 5.22, 6.16], [7.21, 5.09, 4.59], [8.24, 9.36, 7.94], [6.09, 2.62, 6.06], [8.83, 1.46, 4.82], [2.29, 0.48, 3.87], [8.98, 8.82, 5.19], [1.85, 9.01, 9.9], [7.35, 0.63, 1.17], [0.06, 2.79, 7.27], [6.27, 8.05, 5.99], [0.41, 0.56, 1.54], [1.85, 3.06, 2.22], [10.11, 7.36, 8.88]]}}, "density": {"method": "The volume that VASP's r²SCAN+rVV10 gave after the learned potential's quench.", "known_error": "It was 4% from the measured density (root mean square) in 45 oxide glasses and dense films.", "g_per_cm3": 2.88}, "thermal_conductivity": {"method": "Calculated by the harmonic theory of Allen and Feldman, in r²SCAN+rVV10 without spin, by our plane-wave PAW DFT code. That relaxed the cell's atoms again at its volume, to 0.003 eV/Å, and found its force constants by perturbation theory, at 500 eV and Γ. They were interpolated to 4×4×4 wavevectors, with the long-ranged forces of the Born charges. A mode's diffusivity sums its couplings to the others by the heat flux, and we gave that sum's delta function a Gaussian's standard deviation of 1.7 meV, which is four spacings of the lower half of the modes. The modes have Bose–Einstein statistics, and the structure is frozen at every temperature. Anharmonicity, the long free paths of sound waves, any electrons' heat and a film's interfaces are left out.", "known_error": "It usually reads low, and it failed its check on films. For about 55 bulk oxide glasses at room temperature, it gave a median 0.8 of the measured value, and 0.65 to 1.1 for eight in ten. About a quarter of those were measured as diffusivities, which we multiplied by our own heat capacities. For 19 oxide and nitride films the median was 0.8 too, but that range was 0.5 to 1.6, and it predicted the changes between one laboratory's films no better than assuming none. In–Zn and In–Ga–Zn oxides read 0.45 to 0.75, and no oxide of Hf or Zr could be checked. Other temperatures are nearly unchecked, and the cold values can be much lower still, as Si₃N₄'s was at 100 K.", "cautions": ["Some of these results are doubtful; see the notes after them."], "at_300_k_w_per_m_k": 1.17, "along_x_y_and_z_at_300_k_w_per_m_k": [1.11, 1.29, 1.11], "by_temperature_w_per_m_k": {"100 K": 0.468, "150 K": 0.728, "200 K": 0.922, "250 K": 1.06, "300 K": 1.17, "400 K": 1.32, "500 K": 1.4, "600 K": 1.46}, "notes_on_the_results": {"cautions": ["In this cell, halving or doubling the Gaussian changes the value at 100 K by 11%."]}}, "dielectric_response": {"method": "Perturbation theory in r²SCAN+rVV10 by our DFT code, on a shifted 2×2×2 mesh, with the ions' part from the harmonic modes at Γ. One soft mode can dominate that part in a cell.", "known_error": "These weren't themselves checked against measurements. In 356 oxide cells both constants were a median 2% above those of a method in VASP, whose static constant erred by about 25% against measured oxides. That one was 1.6 to 1.8 times too high for five of nine films with much La or Zr, and only 0.4 to 0.6 of the four highest measured constants, those of Nb₂O₅, SrTa₂O₆, LaLuO₃ and a bismuth borate.", "electronic_dielectric_constant": 3.22, "static_dielectric_constant": 8.19, "mean_born_charges_e": {"Al": 2.69, "B": 2.11, "Mg": 2.13, "N": -2.22, "O": -1.89, "Si": 3.23}}, "run_times": ["r²SCAN+rVV10 relaxation, perturbation theory with a field and Allen–Feldman sums in our DFT code (99 atoms): 382 s on 16 vCPUs (AMD EPYC)."]}